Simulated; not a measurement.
{"formula": "MnSn2S3", "space_group": "Pnma", "property": "band gap", "method": {"name": "HSE06, without phonons or spin–orbit coupling, but for the values that name the coupling", "program": "dft", "known_error": "In our tests on eight chalcogenides of divalent manganese, HSE06 missed the measured gap by 0.3 eV on average, and was about 1 eV too narrow in the one oxide."}, "notes": ["Whether the gap is direct is judged in the zone of the magnetic cell, which is twice as large as the crystal's primitive cell and folds its bands.", "That is with the moments along c, and is only an estimate, since a magnet's band edges may be other states in the two methods.", "The remaining notes are on the crystal's structure and ground state.", "r²SCAN+rVV10 can choose the wrong magnetic order, or give one to a crystal that really has none."], "values": {"band_gap_eV": 1.0, "gap_type": "direct", "least_direct_gap_eV": 1.0, "band_gap_with_spin_orbit_eV": 0.97}, "structure": {"cell": {"a": 8.435, "b": 4.016, "c": 17.006}, "sites": [["Mn", "4c", 0.1282, 0.25, 0.1301], ["Sn", "4c", 0.0689, 0.25, 0.7364], ["Sn", "4c", 0.1949, 0.25, 0.456], ["S", "4c", 0.02, 0.25, 0.8903], ["S", "4c", 0.1462, 0.25, 0.2716], ["S", "4c", 0.3704, 0.25, 0.0579]], "relaxed_in": "r²SCAN+rVV10", "starting_structure": "a calculated one from the Alexandria database"}, "ground_state": {"method": "r²SCAN+rVV10", "program": "dft", "energy_above_hull_meV_per_atom": 105, "band_gap_eV": 0.7, "band_gap_with_spin_orbit_eV": 0.67, "magnetic_order": "antiferromagnetic"}, "notes_on_the_results": {"notes": ["The gap with spin–orbit coupling is HSE06's, less the 0.03 eV that the coupling takes from the gap in r²SCAN+rVV10 on this structure."]}, "run_times": {"this_property": ["HSE06 single point with band energies, 2 runs (48 atoms, 4 k-points, bands at 6 k-points, spin-polarised): 82 s each on 32 vCPUs (AMD EPYC).", "PBEsol+U single point, 2 runs (48 atoms, 4 k-points, spin-polarised): 20 to 21 s each on 4 vCPUs (AMD EPYC).", "PBEsol+U search for the lowest filling of the orbitals (48 atoms, 4 k-points, spin-polarised, light settings): 37 s on 4 vCPUs (AMD EPYC).", "Together these used 93 vCPU-minutes."]}}